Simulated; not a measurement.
{"material": "amorphous Sb₄₈Ge₁₆Se₂₉S₇", "family": "selector and phase-change alloys", "design": {"base": "Sb", "second": "Ge", "second_percent": 16, "third": "S", "third_percent": 7, "fourth": "Se", "fourth_percent": 29}, "nominal_atomic_percent": {"Ge": 16.0, "S": 7.0, "Sb": 48.0, "Se": 29.0}, "method": "A learned potential (a NEP) cooled 6 melts of about 100 atoms (starting temperature 1200 K) at 0.7 K/ps, under 0.3 GPa, and another, PET-MAD, annealed them. r²SCAN+rVV10 then relaxed each glass's atoms and volume at 0 K. The melts were cooled under a load, which was chosen to bring six trial glasses near their measured densities. So fast a quench leaves more disorder than a real glass has, and the composition may really crystallise or unmix. The cells were relaxed in r²SCAN+rVV10 at one k-point, without spin, first by VASP and then more tightly by our DFT code, which moved a cell's atoms by up to 0.91 Å. The density, the neighbours, the spectrum and HSE06's levels are our DFT code's, of the cells as it left them. The moduli, the formation energy and any dielectric constant are VASP's, of the cells as VASP had left them. A cell counts as relaxed if no force is over 0.15 eV/Å. A learned potential proposes how the ions follow a strain or a field, and directions in which it slides are pinned. That can leave one cell's modulus a fifth too high. The moduli are Voigt's averages, an upper bound. Neighbours are counted within 0.4 Å of the sum of their covalent radii but not across four-membered rings, and their means are over the atoms. The mean bond length averages each kind of bond's median. The formation energy is from the elements' crystals and molecules, whose runs had their own cutoff and k-meshes, with no correction. The electrons' responses are plain r²SCAN's. The spectrum is our DFT code's, of independent electrons on a 2×2×2 mesh, with the empty bands raised by HSE06's shift. Tauc's line is fitted where α is 100,000 to 400,000 per cm. The index is at 1550 nm, from that spectrum alone. The index leaves out the defects' absorption, below the Tauc gap or under 0.25 eV in r²SCAN. A nearly gapless cell's index can be a fifth from the others'. In plain r²SCAN the mean gap of the cells is 0.51 eV at Γ, but 0.27 eV on the spectrum's mesh, so a gap at Γ can overstate a cell's band gap.", "check_against_measurements": {"summary": "Against measurements on chalcogenide films and glasses, this method's mean error, and its root-mean-square error in a change, were: density 3% low and 4% (32 cases, and 1 with no value); Young's modulus 14% low and 20% (32 cases); index 7% high and 11% (18 cases); dielectric constant κ 4% high and 24% (8 cases, and 2 with no value); Tauc gap 22% low and 29% (27 cases). Over amorphous materials of all sorts, they were 1% high and 2% for 50 bond lengths, and 1% high and 13% for 53 coordination numbers. Between like materials the Tauc gap did no better than predicting no change. There were too few cases to judge dielectric constant κ. No formation energy or thermal conductivity was compared. The check didn't have our DFT code's relaxation, spectra and levels, so the errors with those are untested.", "properties": {"density": {"bar": "met", "least_change_taken_as_resolved": "10%"}, "Young's modulus": {"bar": "missed, with an error in a change of 20%, against a bar of 13% and 44% for predicting no change", "least_change_taken_as_resolved": "22%"}, "refractive index": {"bar": "missed, with an error in a change of 11%, against a bar of 3.5% and 22% for predicting no change", "least_change_taken_as_resolved": "13%"}, "mean bond length": {"bar": "missed, with an error in a change of 2.7% among films, against a bar of 2% and 22% for predicting no change", "least_change_taken_as_resolved": "4%"}, "mean coordination number": {"bar": "missed, with an error in a change of 13% (15% among films), against a bar of 10% and 69% for predicting no change", "least_change_taken_as_resolved": "17%"}}, "failed": {"Tauc gap, between like materials": "an error in a change of 29%, against a bar of 9% and 24% for predicting no change"}}, "density_g_per_cm3": {"mean": 5.229, "standard_error": 0.029, "cells": 6}, "youngs_modulus_gpa": null, "refractive_index": {"mean": 4.336, "standard_error": 0.115, "cells": 6}, "tauc_gap_ev": {"mean": 0.621, "standard_error": 0.047, "cells": 6}, "mean_coordination": {"mean": 2.873, "standard_error": 0.015, "cells": 6}, "mean_bond_length_angstrom": {"mean": 2.654, "standard_error": 0.004, "cells": 6}, "formation_energy_ev_per_atom": {"mean": -0.047, "standard_error": 0.002, "cells": 6}, "reuss_lower_bound_on_youngs_modulus_gpa": null, "neighbours": {"Ge": {"Ge": {"number": 0.271, "median_distance_angstrom": 2.504}, "S": {"number": 0.583, "median_distance_angstrom": 2.263}, "Sb": {"number": 0.979, "median_distance_angstrom": 2.693}, "Se": {"number": 1.958, "median_distance_angstrom": 2.405}}, "S": {"Ge": {"number": 1.333, "median_distance_angstrom": 2.263}, "Sb": {"number": 0.738, "median_distance_angstrom": 2.488}}, "Sb": {"Ge": {"number": 0.326, "median_distance_angstrom": 2.693}, "S": {"number": 0.108, "median_distance_angstrom": 2.488}, "Sb": {"number": 2.09, "median_distance_angstrom": 2.907}, "Se": {"number": 0.622, "median_distance_angstrom": 2.632}}, "Se": {"Ge": {"number": 1.08, "median_distance_angstrom": 2.405}, "Sb": {"number": 1.029, "median_distance_angstrom": 2.632}}}, "spectrum": {"note": "Near and below the gap it includes the defect states that so fast a quench leaves. There one cell's transition can dominate, and so coarse a mesh can exaggerate it. Points that those lowest transitions dominate are left out.", "photon_energy_ev": [0.1, 1.1, 1.6, 2.1, 2.6, 3.1, 3.6], "epsilon_2": [0.0, 6.204, 10.556, 13.434, 14.778, 15.204, 14.417]}, "each_cells_hse06_gap_between_levels_at_gamma_ev": [0.742, 0.468, 0.842, 0.473, 0.575, 1.024], "hse06_shift_of_the_spectrum_ev": 0.256, "each_cells_refractive_index": [4.558, 4.726, 4.265, 4.39, 4.031, 4.046], "notes_on_the_results": {"why_null": "Values of youngs_modulus_gpa and reuss_lower_bound_on_youngs_modulus_gpa that aren't known to be sound are left out.", "remarks": ["Cell 1 gave no response to a field. The electrons didn't reach self-consistency.", "Cell 2 gave no response to a field. As VASP had left it, its gap in r²SCAN is under 0.25 eV, which is too narrow for a finite field.", "Cell 4 gave no response to a field. As VASP had left it, its gap in r²SCAN is under 0.25 eV, which is too narrow for a finite field.", "HSE06's highest filled and lowest empty levels at Γ may be a defect's.", "HSE06's shift is how much further apart it puts the six levels on each side of the gap, on average, than r²SCAN does.", "Tauc's line is fitted to the cells' mean r²SCAN spectrum of independent electrons, raised by HSE06's shift, where α is 100,000 to 400,000 cm⁻¹.", "The cells that have a spectrum have a mean density of 5.229 g/cm³.", "These cells' mean spectrum absorbs at the index's wavelength (α is about 40,000 cm⁻¹), so that figure is the real part."]}, "run_times": ["melt and quench on a learned NEP in LAMMPS, and an anneal on PET-MAD-S 1.6, 6 runs (100 atoms): 1,068 to 1,305 s each on 4 vCPUs (AMD EPYC).", "r²SCAN+rVV10 relaxation in our DFT code, 6 runs (100 atoms): 84 to 215 s each on 8 vCPUs (AMD EPYC, Intel Xeon).", "r²SCAN optical spectrum and HSE06 levels in our DFT code, 6 runs (100 atoms): 112 to 149 s each on 16 vCPUs (AMD EPYC)."]}